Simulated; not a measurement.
{"formula": "BaInP", "space_group": "Pnma", "property": "surface energy and work function", "of": {"face": "(1 0 1)", "termination": "Ba (out of BaP), with P (out of BaP) at 0.29 Å and Ba at 1.90 Å beneath it as cut"}, "method": {"name": "r²SCAN+rVV10 on a slab", "program": "dft", "known_error": "In our r²SCAN tests, work functions were 0.2 eV too low on average and up to 0.7 (37 faces of 16 crystals), and five elements' mean surface energies within 21% of measurement; compounds' are untested."}, "notes": ["The surface stress is rough: in our test on one face of a metal, it went from 0.8 to 1.9 N/m with the mesh and the thickness.", "The cut isn't flat, but goes round some atoms.", "The cut breaks 9.9 Ba–P (3.19 to 3.35 Å) and 3.3 In–P (2.72 Å) bonds per nm², for the two new faces together.", "The slab is bare and stoichiometric. A learned potential (PET-OMat) chose its cut and starting positions, from which r²SCAN+rVV10 relaxed it. A reconstruction may have been missed, and no other thickness was tried."], "values": {"surface_energy_J_per_m2": 0.75, "work_function_eV": 2.53, "tensile_surface_stress_averaged_over_directions_N_per_m": 0.7, "outer_atoms_move_out_from_slab_middle_A": {"Ba": -0.11}}, "structure": {"cell": {"a": 7.649, "b": 5.006, "c": 9.375}, "sites": [["Ba", "4c", 0.1314, 0.25, 0.1604], ["In", "4c", 0.4916, 0.25, 0.9206], ["P", "4c", 0.1582, 0.25, 0.821]], "relaxed_in": "r²SCAN+rVV10", "starting_structure": "a calculated one from the Alexandria database", "slab": {"atoms": 24, "thickness_A": 11.9, "surface_cell": {"a": 5.01, "b": 12.1, "gamma": 90.0}}}, "ground_state": {"method": "r²SCAN+rVV10", "program": "dft", "energy_above_hull_meV_per_atom": 0, "magnetic_order": "none"}, "notes_on_the_results": {"notes": ["Another cut of this face gives 0.81 J/m²."]}, "run_times": {"this_property": ["The learned potential PET-OMat, first guess at the structure, which DFT may not use (12 atoms): 7 s on 4 vCPUs (AMD EPYC).", "The learned potential PET-OMat, screening and relaxations of candidate slabs, 3 runs (at most 112 atoms): from 40 s (1 face) to 4.4 min (13 faces) on 16 vCPUs (AMD EPYC), summing to 5.9 min.", "r²SCAN+rVV10 relaxation in a fixed cell, 4 runs (24 atoms, cell with vacuum): from 31 s (24 k-points, 5 steps) to 2.1 min (32 k-points, 6 steps) on 16 vCPUs (Intel Xeon), summing to 4.6 min.", "r²SCAN+rVV10 single point, 7 runs: from 12 s (12 atoms, 616 k-points) to 96 s (24 atoms, 66 k-points, cell with vacuum) on 16 vCPUs, summing to 5.0 min.", "Together these used 4.1 vCPU-hours.", "These runs were for 4 cuts of its faces together."]}}